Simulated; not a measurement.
{"formula": "Mg3Ta2Al18", "space_group": "Fd-3m", "property": "plasma frequency and Fermi velocity", "method": {"name": "r²SCAN", "program": "The DFT code and BoltzTraP2 26.3.1", "known_error": "In our tests on 28 metals, its plasma frequencies missed the measured ones by 13% in the median and were mostly too high, most of all in the magnets Fe and FeSn, at 1.7 and 2.6 times the measured."}, "notes": ["BoltzTraP2 interpolated the bands from 195 irreducible k-points. The sums over the Fermi surface are at 300 K, without spin–orbit coupling. The plasma frequency is Drude's, unscreened. All electrons are taken to have one mean free path λ, which isn't calculated. Correlations that make electrons heavier are left out."], "values": {"plasma_frequency_eV": 2.38, "rms_fermi_velocity_1e5_m_per_s": 3.45, "resistivity_times_mean_free_path_1e-16_ohm_m2": 33.1}, "structure": {"origin_choice": 2, "cell": {"a": 14.723}, "sites": [["Mg", "8a", 0.125, 0.125, 0.125], ["Mg", "16c", 0, 0, 0], ["Ta", "16d", 0.5, 0.5, 0.5], ["Al", "48f", 0.4828, 0.125, 0.125], ["Al", "96g", 0.0593, 0.0593, 0.3231]], "relaxed_in": "r²SCAN", "starting_structure": "a calculated one from the Materials Project"}, "ground_state": {"method": "r²SCAN", "program": "dft", "energy_above_hull_meV_per_atom": 0, "magnetic_order": "none"}, "notes_on_the_results": {"notes": ["On their own k-mesh, these sums have 0.32 states per eV and atom at the Fermi level."]}, "run_times": {"this_property": ["r²SCAN single point with band energies, 9 runs (46 atoms, 4×4×4 k-mesh): from 11 s (bands at 10 k-points) to 77 s (bands at 320 k-points) on 16 vCPUs, summing to 6.7 min.", "BoltzTraP2, band interpolation and Boltzmann transport, 5 runs (46 atoms): from 2 s (10 bands, 35 irreducible k-points) to 5 s (10 bands, 195 irreducible k-points) on 4 vCPUs (AMD EPYC), summing to 16 s.", "Together these used 1.8 vCPU-hours."]}}